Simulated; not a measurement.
{"formula": "C6H20CuMnO16", "space_group": "P-1", "property": "electric field gradients and quadrupole couplings", "method": {"name": "r²SCAN+U+rVV10 (U = 1.7 eV on Mn)", "program": "dft", "known_error": "In our tests on 74 crystals, none a known magnet or with a U, 83 quadrupole couplings lay typically 10% from the measured ones, but small ones can be far off, and in four salts with nearly degenerate d orbitals Fe's Mössbauer splittings were mostly 1.6 to 3 times too large."}, "notes": ["The gradients are for atoms at rest. Vzz is the tensor's principal value of largest size. A coupling is the size of eQVzz/h, for the isotope's tabulated quadrupole moment Q (Stone, IAEA, INDC(NDS)-0833, 2021). A site's number counts its element's sites in the structure's order.", "The gradients are those of the magnetic state, whose order, uneven filling of the orbitals or slight distortion can give a site a gradient or an asymmetry that the structure's symmetry forbids. Where it makes a site's atoms differ, the largest is given. An NQR line leaves out the hyperfine field of that order, which would split it.", "Our tests had no ²H. Where water or a CH₃, NH₃ or NH₄ group turns, a measured coupling is an average, and can be far smaller.", "The remaining notes are on the crystal's structure and ground state.", "r²SCAN binds monovalent Cu in oxides too weakly against divalent Cu and the metal, by about 0.1 eV for each Cu atom in our test against measurement. So it makes Cu₂O unstable against CuO and Cu, though the real one is stable.", "r²SCAN+U+rVV10 can choose the wrong magnetic order, or give one to a crystal that really has none."], "caution": "Some of these results are doubtful; see the notes after them.", "structure": {"cell": {"a": 5.217, "b": 7.431, "c": 10.147, "alpha": 106.65, "beta": 97.81, "gamma": 96.32}, "sites": [["Cu", "1a", 0, 0, 0], ["Mn", "1b", 0, 0, 0.5], ["H", "2i", 0.1511, 0.5496, 0.3006], ["H", "2i", 0.2354, 0.9739, 0.7412], ["H", "2i", 0.2637, 0.4748, 0.1418], ["H", "2i", 0.2645, 0.9621, 0.2792], ["H", "2i", 0.2841, 0.3591, 0.684], ["H", "2i", 0.2792, 0.2837, 0.8821], ["H", "2i", 0.3232, 0.7991, 0.6362], ["H", "2i", 0.3495, 0.3271, 0.5314], ["H", "2i", 0.4104, 0.8456, 0.3661], ["H", "2i", 0.4774, 0.1748, 0.9454], ["C", "2i", 0.133, 0.6295, 0.8709], ["C", "2i", 0.1429, 0.427, 0.2098], ["C", "2i", 0.2808, 0.2804, 0.2538], ["O", "2i", 0.1789, 0.8753, 0.6493], ["O", "2i", 0.2033, 0.7925, 0.9618], ["O", "2i", 0.2456, 0.1086, 0.1747], ["O", "2i", 0.2454, 0.8928, 0.3476], ["O", "2i", 0.2856, 0.5095, 0.8501], ["O", "2i", 0.302, 0.2614, 0.5978], ["O", "2i", 0.3008, 0.1586, 0.8907], ["O", "2i", 0.4386, 0.3356, 0.367]], "relaxed_in": "r²SCAN+U+rVV10 (U = 1.7 eV on Mn)", "starting_structure": "a measured one from the Crystallography Open Database"}, "values": {"sites": {"Cu": {"Vzz_1e21_V_per_m2": -16.2, "asymmetry": 0.12, "Vzz_axis": "at 88° to its shortest bond (to O)", "isotope": "63Cu", "quadrupole_coupling_size_MHz": 86.0, "highest_NQR_line_MHz": 43.1}, "Mn": {"Vzz_1e21_V_per_m2": 2.25, "asymmetry": 0.74, "isotope": "55Mn", "quadrupole_coupling_size_MHz": 17.9, "highest_NQR_line_MHz": 4.96}, "H1": {"Vzz_1e21_V_per_m2": 2.79, "asymmetry": 0.06, "isotope": "2H", "quadrupole_coupling_size_MHz": 0.193, "highest_NQR_line_MHz": 0.147}, "H2": {"Vzz_1e21_V_per_m2": 3.0, "asymmetry": 0.14, "isotope": "2H", "quadrupole_coupling_size_MHz": 0.208, "highest_NQR_line_MHz": 0.163}, "H3": {"Vzz_1e21_V_per_m2": 2.61, "asymmetry": 0.02, "isotope": "2H", "quadrupole_coupling_size_MHz": 0.18, "highest_NQR_line_MHz": 0.136}, "H4": {"Vzz_1e21_V_per_m2": 3.25, "asymmetry": 0.14, "isotope": "2H", "quadrupole_coupling_size_MHz": 0.224, "highest_NQR_line_MHz": 0.176}, "H5": {"Vzz_1e21_V_per_m2": 3.14, "asymmetry": 0.11, "isotope": "2H", "quadrupole_coupling_size_MHz": 0.217, "highest_NQR_line_MHz": 0.169}, "H6": {"Vzz_1e21_V_per_m2": 3.64, "asymmetry": 0.1, "isotope": "2H", "quadrupole_coupling_size_MHz": 0.251, "highest_NQR_line_MHz": 0.194}, "H7": {"Vzz_1e21_V_per_m2": 2.99, "asymmetry": 0.14, "isotope": "2H", "quadrupole_coupling_size_MHz": 0.207, "highest_NQR_line_MHz": 0.162}, "H8": {"Vzz_1e21_V_per_m2": 3.49, "asymmetry": 0.09, "isotope": "2H", "quadrupole_coupling_size_MHz": 0.241, "highest_NQR_line_MHz": 0.186}, "H9": {"Vzz_1e21_V_per_m2": 3.44, "asymmetry": 0.13, "isotope": "2H", "quadrupole_coupling_size_MHz": 0.237, "highest_NQR_line_MHz": 0.186}, "H10": {"Vzz_1e21_V_per_m2": 3.26, "asymmetry": 0.12, "isotope": "2H", "quadrupole_coupling_size_MHz": 0.225, "highest_NQR_line_MHz": 0.176}, "C1": {"Vzz_1e21_V_per_m2": 3.98, "asymmetry": 0.38}, "C2": {"Vzz_1e21_V_per_m2": 0.82, "asymmetry": 0.91}, "C3": {"Vzz_1e21_V_per_m2": 4.02, "asymmetry": 0.41}, "O1": {"Vzz_1e21_V_per_m2": -12.3, "asymmetry": 0.74, "isotope": "17O", "quadrupole_coupling_size_MHz": 7.6, "highest_NQR_line_MHz": 2.1}, "O2": {"Vzz_1e21_V_per_m2": 10.1, "asymmetry": 0.77, "isotope": "17O", "quadrupole_coupling_size_MHz": 6.25, "highest_NQR_line_MHz": 1.72}, "O3": {"Vzz_1e21_V_per_m2": 10.3, "asymmetry": 0.69, "isotope": "17O", "quadrupole_coupling_size_MHz": 6.38, "highest_NQR_line_MHz": 1.78}, "O4": {"Vzz_1e21_V_per_m2": -13.8, "asymmetry": 0.69, "isotope": "17O", "quadrupole_coupling_size_MHz": 8.55, "highest_NQR_line_MHz": 2.38}, "O5": {"Vzz_1e21_V_per_m2": -13.5, "asymmetry": 0.49, "isotope": "17O", "quadrupole_coupling_size_MHz": 8.33, "highest_NQR_line_MHz": 2.4}, "O6": {"Vzz_1e21_V_per_m2": -12.1, "asymmetry": 0.83, "isotope": "17O", "quadrupole_coupling_size_MHz": 7.48, "highest_NQR_line_MHz": 2.04}, "O7": {"Vzz_1e21_V_per_m2": -12.7, "asymmetry": 0.82, "isotope": "17O", "quadrupole_coupling_size_MHz": 7.83, "highest_NQR_line_MHz": 2.13}, "O8": {"Vzz_1e21_V_per_m2": -13.2, "asymmetry": 0.49, "isotope": "17O", "quadrupole_coupling_size_MHz": 8.15, "highest_NQR_line_MHz": 2.34}}}, "ground_state": {"method": "r²SCAN+U+rVV10", "program": "dft", "energy_above_hull_meV_per_atom": 48, "magnetic_order": "ferrimagnetic", "kind_of_order_is_decided_in_this_method": false}, "notes_on_the_results": {"notes": ["By Löwdin's projections, Cu's d orbitals hold 9.26 electrons, and dxy + dx²−y² − (dxz + dyz)/2 − dz² is −0.65, with z along the axis of Vzz. These counts move charge from anions to cations, so they compare only between sites with like neighbours, and to about 0.03 electron. A positive imbalance makes Vzz more positive, but uneven p orbitals, which aren't counted, often outweigh it.", "Where the asymmetry is near 1, Vzz's sign and axis say little.", "The remaining notes are on the crystal's structure and ground state.", "The magnetic order is undecided, since the lowest states are too close to rank with confidence.", "The crystal has moments on Cu, which has no U, and in our tests on such compounds the gap in r²SCAN+U+rVV10 was typically a third of HSE06's."]}, "run_times": {"this_property": ["r²SCAN+U+rVV10 single point with electric field gradients (44 atoms, 128 k-points, spin-polarised): 74 s on 16 vCPUs (AMD EPYC).", "r²SCAN+U+rVV10 single point (44 atoms, 128 k-points, spin-polarised): 88 s on 16 vCPUs (AMD EPYC).", "Together these used 43 vCPU-minutes."]}}